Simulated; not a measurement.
{"formula": "CaCO3", "space_group": "R-3c", "property": "the elastic constants, and the bulk, shear and Young's moduli, in a hybrid", "method": {"name": "small strains in a hybrid, starting from the crystal as relaxed in PBE0", "program": "dft", "run_in": "PBE0", "as_run": ["The DFT code strained the relaxed crystal in PBE0. Its stresses are corrected for a coarse k-mesh by runs of r²SCAN."], "by_quantity": ["bulk modulus: PBE0, Hill's mean"], "in_general": "The crystal is strained slightly along each independent direction, in the hybrid that relaxed it and its own magnetic order. Each cell's atoms are relaxed on a coarse k-mesh, and r²SCAN's change of stress on a fine one corrects for that, except in a magnetic or correlated insulator, or where a strain nearly closes r²SCAN's gap. The moduli are Hill's means at 0 K. The DFT code relaxes the crystal and each strained cell's atoms, and gives the stresses. Our own scripts combine them and fit the constants."}, "notes": ["The DFT code strained the relaxed crystal in PBE0. Its stresses are corrected for a coarse k-mesh by runs of r²SCAN."], "values": {"bulk_modulus_in_GPa": 79, "shear_modulus_in_GPa": 34, "Young's_modulus_in_GPa": 89}, "structure": {"cell": {"a": 5.002, "c": 17.146}, "sites": [["Ca", "6b", 0, 0, 0], ["C", "6a", 0, 0, 0.25], ["O", "18e", 0.256, 0, 0.25]], "relaxed_in": "PBE0", "starting_structure": "a measured one from the Crystallography Open Database"}, "notes_on_the_results": {"notes": ["Elastic constants in GPa (atoms relaxed under strains of about 1%, x along a and y in the plane of a and b): C₁₁ = 155, C₁₂ = 61.0, C₁₃ = 55.7, C₃₃ = 87.9, C₄₄ = 34.9, C₁₄ = 19.2.", "A polycrystal, by Hill's mean: bulk modulus 79.1 GPa, shear modulus 34.1 GPa, Young's modulus 89.5 GPa, Poisson's ratio 0.31.", "Held at the hybrid's lattice and not its own, and with its atoms relaxed, r²SCAN gives a bulk modulus of 79.8 GPa and a shear modulus of 33.0 GPa."]}, "run_times": {"this_calculation": ["r²SCAN relaxation in a fixed cell for the elastic constants (10 atoms, 196 k-points, 3 steps): 18 s on 4 vCPUs (Intel Xeon).", "r²SCAN relaxation in a fixed cell for the elastic constants, 4 runs (10 atoms, 196 k-points): from 13 s (6 steps) to 32 s (5 steps) on 16 vCPUs, summing to 83 s.", "PBE0 relaxation in a fixed cell for the elastic constants, 4 runs (10 atoms, 25 k-points): from 17 s (2 steps) to 29 s (3 steps) on 16 vCPUs, summing to 1.7 min.", "r²SCAN single point for the elastic constants, 8 runs (10 atoms): from 5 s (25 k-points) to 14 s (196 k-points) on 4 vCPUs (Intel Xeon), summing to 73 s.", "Together these used 55 vCPU-minutes."]}}